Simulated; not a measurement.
{"formula": "AgFeO2", "space_group": "C2/c", "property": "lattice thermal conductivity", "of": {"temperature_K": 300}, "method": {"name": "the phonons' Boltzmann equation with three-phonon, four-phonon and isotope scattering but none by spins, and wave-like tunnelling between branches, on forces from r²SCAN+U", "program": "The DFT code, phono3py 4.13 and FourPhonon 1.3, with our own scripts for the force constants", "known_error": "In our test of r²SCAN near 300 K on 44 crystals that are bonded in three dimensions, it lay typically 13% above single crystals' measured values and 50% above polycrystals', and one in ten was off by a factor of 2. None of those was a metal or a magnet, or held hydrogen."}, "notes": ["The crystal is taken as perfectly ordered, and any mixing of its elements on one kind of site, as in a solid solution, would usually lower the conductivity, and greatly if their masses differ widely.", "The conductivity is a mean over directions, for the perfect lattice as it is at 0 K, whether or not that survives to this temperature.", "The force constants were fitted to the forces in 86 randomly displaced supercells, with Born charges found by perturbation theory with PBEsol+U, on the crystal as relaxed in that, with a U of 3.5 eV on Fe.", "The strongest bonds set the cubic forces' share, which says little of a loosely held atom.", "The carriers' medians are weighted by the heat that each mode carries, and that of the free path needn't be the product of the other two. These medians follow whichever modes still carry the heat, so more scattering can raise them.", "Branches are counted from the lowest at each wavevector.", "The phonons' mesh has 1,530 wavevectors, and a listed mode's share of the heat is that of all its equivalent wavevectors together. The modes nearest Γ also stand for the longer waves that the mesh misses, so their shares, and those of the lowest frequencies, depend on the mesh.", "Tunnelling between branches is in the conductivity, and is left out of the shares of the heat and of the medians.", "The heat capacity and the diffusivity too are the vibrations' alone.", "Wavevectors q are in the reciprocal axes of the conventional cell.", "The remaining notes are on the crystal's structure and ground state.", "A non-collinear magnetic order, of which none was calculated, may be lower.", "In our tests on oxides, the gap in r²SCAN with a U missed measured ones by 0.5 eV on average, and was about as often too wide as too narrow.", "r²SCAN+U can choose the wrong magnetic order, or give one to a crystal that really has none."], "values": {"conductivity_W_per_m_K": 8.3, "conductivity_by_axis_W_per_m_K": {"a": 7.1, "b": 8.9, "c": 9.7}, "principal_conductivities_W_per_m_K": [6.1, 8.9, 9.9], "isotopically_pure_conductivity_W_per_m_K": 8.3, "conductivity_in_100_nm_grains_W_per_m_K": 7.0, "conductivity_by_axis_within_one_100_nm_grain_W_per_m_K": {"a": 5.5, "b": 7.8, "c": 8.5}, "frequency_below_which_heat_is_carried_in_100_nm_grains_cm-1": {"50%": 112, "90%": 260}, "percent_of_heat_by_the_lowest_three_branches_in_100_nm_grains": 26, "lattice_thermal_diffusivity_mm2_per_s": 3.0, "isochoric_heat_capacity_MJ_per_m3_K": 2.77, "heat_carriers": {"median_free_path_nm": 11, "median_speed_km_per_s": 3.1, "median_lifetime_ps": 3.5, "percent_of_heat_capacity_that_carries_half_the_heat": 5.6}, "frequency_below_which_heat_is_carried_cm-1": {"50%": 103, "90%": 249}, "percent_of_heat_by_frequency_cm-1": {"0 to 50": 17, "50 to 100": 30, "100 to 150": 24, "150 to 200": 10, "200 to 250": 8, "250 to 300": 4, "300 to 350": 1, "over 350": 4}, "percent_of_heat_by_branch": {"1": 7, "2": 8, "3": 13, "4": 17, "5": 13, "6": 11, "7 to 24": 32}, "modes_that_carry_the_most_heat": [{"branch": 4, "at": "q = (1/5, 0, 0)", "equivalent_wavevectors": 2, "frequency_cm-1": 39, "speed_km_per_s": 6.9, "lifetime_ps": 30, "percent_of_heat": 1.5}, {"branch": 4, "at": "q = (1/5, 1/17, 0)", "equivalent_wavevectors": 4, "frequency_cm-1": 45, "speed_km_per_s": 4.7, "lifetime_ps": 18, "percent_of_heat": 0.9}, {"branch": 1, "at": "q = (1/5, 0, 0)", "equivalent_wavevectors": 2, "frequency_cm-1": 8, "speed_km_per_s": 1.4, "lifetime_ps": 370, "percent_of_heat": 0.8}, {"branch": 3, "at": "q = (0, 0, 1/9)", "equivalent_wavevectors": 2, "frequency_cm-1": 19, "speed_km_per_s": 2.4, "lifetime_ps": 94, "percent_of_heat": 0.8}, {"branch": 3, "at": "q = (1/5, 0, −1/9)", "equivalent_wavevectors": 2, "frequency_cm-1": 25, "speed_km_per_s": 5.3, "lifetime_ps": 18, "percent_of_heat": 0.7}, {"branch": 4, "at": "q = (0, 1/17, 0)", "equivalent_wavevectors": 2, "frequency_cm-1": 35, "speed_km_per_s": 4.1, "lifetime_ps": 26, "percent_of_heat": 0.6}, {"branch": 4, "at": "q = (2/5, 0, −1/9)", "equivalent_wavevectors": 2, "frequency_cm-1": 64, "speed_km_per_s": 5.8, "lifetime_ps": 18, "percent_of_heat": 0.6}, {"branch": 6, "at": "q = (2/5, 0, 0)", "equivalent_wavevectors": 2, "frequency_cm-1": 76, "speed_km_per_s": 6.7, "lifetime_ps": 14, "percent_of_heat": 0.6}], "heat_capacity_weighted_anharmonic_linewidth_percent_of_frequency": 3.0, "cubic_forces_at_classical_thermal_displacements_percent_of_harmonic": 20, "four_phonon_percent_of_heat_carrying_phonons_scattering": 12, "tunnelling_percent_of_conductivity": 4}, "structure": {"cell": {"a": 12.737, "b": 3, "c": 5.426, "beta": 108.12}, "sites": [["Ag", "4a", 0, 0, 0], ["Fe", "4c", 0.25, 0.25, 0], ["O", "8f", 0.1654, 0.2414, 0.6073]], "relaxed_in": "r²SCAN+U (U = 2.5 eV on Fe)", "starting_structure": "a calculated one from the Alexandria database"}, "ground_state": {"method": "r²SCAN+U", "program": "dft", "energy_above_hull_meV_per_atom": 54, "magnetic_order": "antiferromagnetic"}, "notes_on_the_results": {"notes": ["The direction of the lowest principal value lies 12° from the normal to b and c.", "The forces are those of the antiferromagnetic state that was calculated, at 0 K. Its spins then have less symmetry than the crystal, so the fit averages the force constants over their domains, and misses the harmonic forces by 2.6%. Heat that the spins carry is left out, and so is their scattering of phonons. That scattering would lower the lattice's part, above all where the spins are disordered. In our test at 300 K, MnF₂, MnO and MnTe, and NiO and Fe₂O₃ with a U, came out at 0.7 to 1.4 times their measured conductivities, but Cr₂O₃ at 3.4 times.", "The conductivity would be 25% higher without four-phonon scattering, and 6% lower in the relaxation-time approximation. The rise without four-phonon scattering is more than those collisions' share suggests, partly since it rests on modes with little other scattering, which are sampled coarsely.", "Our own correction for the longest sound waves, which phono3py's mesh samples poorly, gives 4% of the conductivity.", "The grains' walls are taken to scatter every phonon. The conductivity in grains includes 0.35 W/(m K) of tunnelling, which was calculated again with the walls' scattering added to the modes' widths. The values by axis within one grain include tunnelling.", "Tunnelling isn't calculated again for the mean values without four-phonon scattering and with one isotope of each element, but is held at 0.35 W/(m K).", "By the fitted force constants, the lowest optical mode at Γ is 13 cm⁻¹, moving the atoms mostly along b, with 98% of its kinetic energy on Ag; and the lowest mode of the waves that double the cell, at the zone-boundary point q = (1, 0, 0), is 19 cm⁻¹, moving the atoms mostly along b, with 100% of its kinetic energy on Ag. Under 40 cm⁻¹ the fit can be off by tens of cm⁻¹, and can hide a weak instability. A mode can be low because its atoms are heavy, so these shares needn't show which atom is held most loosely.", "A separate calculation of its harmonic spectrum, by frozen waves, found no imaginary mode at its own wavevectors.", "The remaining notes are on the crystal's structure and ground state.", "The crystal lies 54 meV per atom above another structure of this formula, a measured one (COD 4331398) in space group R-3m."]}, "run_times": {"this_property": ["Drawing of randomly displaced supercells: 2 s on 4 vCPUs (AMD EPYC).", "r²SCAN+U single point, 90 runs (spin-polarised): from 11 s (48 atoms, 2×2×2 k-mesh) to 2.1 min (80 atoms, 12 k-points) on 16 vCPUs, summing to 60 min.", "PBEsol+U single point (16 atoms, 54 k-points, spin-polarised): 20 s on 4 vCPUs (Intel Xeon).", "PBEsol+U single point, 2 runs (16 atoms, spin-polarised): 13 s (320 k-points) and 15 s (225 k-points) on 16 vCPUs.", "PBEsol+U relaxation (16 atoms, 120 k-points, spin-polarised, 6 steps): 53 s on 16 vCPUs (Intel Xeon).", "PBEsol+U single point with band energies, 2 runs (16 atoms, 225 k-points, spin-polarised): 24 s (bands at 51 k-points) and 87 s (bands at 184 k-points) on 16 vCPUs (Intel Xeon).", "PBEsol+U DFPT permittivity and Born charges with their ground state (16 atoms, 135 k-points, further k-points of its own for the field's response, spin-polarised): 61 s on 16 vCPUs (Intel Xeon).", "phono3py and FourPhonon, phonon Boltzmann transport with three-phonon scattering and randomly sampled four-phonon processes, after a fit of force constants to given forces (8 atoms, 1,530 three-phonon q-points): 6.0 min on 16 vCPUs (Intel Xeon).", "Together these used 19 vCPU-hours."]}}